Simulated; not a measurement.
{"material": "amorphous SiO₂/largely crystalline HfO₂ with an oxide layer of 75% Pr and 25% P", "family": "dipole layers between amorphous silica and largely crystalline hafnia", "design": {"dopant": "Pr", "codopant": "P", "share": 25}, "added_cations_1e14_per_cm2": {"P": 1.81, "Pr": 5.44}, "method": "Learned potentials made this structure. NEP89 quenched the two films, and PET-MAD relaxed them, and then, with every mass set to 25 u, melted the middle of the stack at 5000 K, held it at 3200 K for 4.5 ps, cooled it to 1400 K in 9 ps and then to 100 K, and relaxed it. r²SCAN in our DFT code at 500 eV (PAW, Γ point, dipole correction) then relaxed it for up to 12 steps, towards 0.12 eV/Å. Atoms tagged 0 stayed where the potentials put them, and those tagged 2 moved as one body. The undoped stacks' and crystalline oxides' values were calculated beforehand in our DFT code, with the same PAW files. A threshold shift is the vacuum step of a blank, which is the same stack with a layer of HfO₂, less this stack's. The learned potential is poor for open 4f shells, so it melted La in place of Pr, and only the DFT relaxation tells the two apart. There Pr is trivalent, with its 4f electrons held in the core, so their levels are left out of the gap. In trials with P alone, no chain of bonds joined the silica to the hafnia in 3 of 16 cells. The shift of such a cell is that of two separate faces with the oxide between them, and not of a bonded gate stack.", "check_against_measurements": "This method missed its check: for six elements, differences between mean shifts were 0.32 V off, where 0.25 was allowed and predicting no change gives 0.44. That supports a large change's direction, and not its size. The other quantities are unchecked. No measured shift was compared for P. No measured shift was compared for Pr.", "limits": "There is no silicon channel, gate metal or fixed charge, and the layer was put at the interface by hand. The potentials have no explicit long-range electrostatics. PET-MAD's energies favour large dipoles more than r²SCAN's do, so it probably exaggerates differences between layers. The slab's free faces can set its gap. The melt's height is fixed by an assumed volume for each oxide, which the added thickness mostly repeats.", "note": "This is one small glass. Its step scatters from glass to glass by 0.6 to 1.2 V, depending on the layer, so only the mean of many is a prediction. A state's shares are as our DFT code divides it among the atoms, and another division would give other shares.", "caution": "Some of these results are doubtful; see the notes after them.", "zero_of_the_shifts": "The blank only adds HfO₂ to HfO₂, which should shift nothing, yet its vacuum step lies 0.26 ± 0.05 V from that of the stack with no layer, for an unknown cause. So the zero of these shifts is unsure by about that much, and those from the blank were mostly more negative than the measured ones.", "threshold_shift_of_all_cells_V": {"mean": -0.484, "standard_error": 0.085, "cells": 127, "mean_from_the_stack_with_no_layer": -0.223}, "r2SCAN": {"vacuum_step_hafnia_less_silica_eV": -1.399, "slab_gap_eV": 4.213, "highest_filled_state_shares": {"Si": 0.0, "O": 0.95, "Hf": 0.05, "Pr": 0.0, "P": 0.0}, "lowest_empty_state_shares": {"Si": 0.0, "O": 0.48, "Hf": 0.33, "Pr": 0.18, "P": 0.0}, "threshold_shift_V": -0.453, "largest_force_left_eV_per_angstrom": 0.084, "dopants": {"P": {"effective_coordination_number": 3.94, "oxygen_bond_angstrom": 1.541, "share_of_its_oxygens_on_Si": 0.0, "share_of_its_oxygens_on_Hf": 0.62}, "Pr": {"effective_coordination_number": 5.64, "oxygen_bond_angstrom": 2.435, "share_of_its_oxygens_on_Si": 0.32, "share_of_its_oxygens_on_Hf": 0.57}}, "Si_O_Si_bridges": 44, "oxygens_on_one_Si": 8, "O_O_bonds": 0}, "structure_from_the_learned_potentials": {"cell_angstrom": [10.5, 10.5, 30.0], "elements": "Si Si Si O O O O O Si O O O O O O O O O Si O Si O O O Si O O O O O Si O Si O O Si Si O Si Si Si O O O Si O O O Si O O Si O Si Si O O O O O O O O Si O O O Si Si O Si Si Hf O O Hf Hf O Hf O O O O O O Hf O Hf O Hf Hf O O Hf Hf O O O O Hf O O Hf O O O O Hf Hf Hf O Hf O O O O O Hf O O O O O Hf O Hf Hf O Hf O O O Hf O Hf O O O O O Hf O O O O Pr O O O O O O O Pr Pr P Pr O O P O O Pr O O Pr", "tags": "1010001100100101101101001010101101011000111101100110110100011001010110001221222122211212222212121222111211211122111121211121212211112222212111211111111111111111111111", "positions_angstrom": [[5.449, 9.512, 10.89], [5.356, 6.507, 6.074], [5.558, 1.568, 9.396], [4.18, 5.397, 5.913], [1.628, 4.806, 5.842], [1.114, 8.47, 8.008], [4.925, 2.311, 10.676], [5.593, 2.376, 13.352], [8.049, 5.33, 6.286], [6.78, 2.412, 8.739], [3.178, 1.598, 12.514], [6.089, 2.103, 6.222], [2.906, 4.525, 8.138], [3.893, 9.901, 11.229], [0.042, 10.028, 6.21], [8.997, 3.34, 11.874], [6.36, 5.048, 12.31], [6.75, 5.894, 5.481], [3.218, 5.553, 9.356], [6.367, 9.443, 12.229], [1.043, 8.726, 6.416], [5.446, 8.139, 10.014], [2.514, 9.02, 5.857], [9.442, 9.755, 8.542], [0.511, 1.682, 9.759], [4.476, 9.098, 7.76], [6.1, 0.145, 9.93], [7.927, 3.803, 6.795], [1.779, 10.061, 12.913], [8.487, 1.21, 6.991], [9.923, 4.285, 10.88], [1.749, 0.804, 10.389], [0.017, 8.71, 9.166], [10.416, 5.665, 11.639], [3.513, 2.834, 6.201], [2.594, 0.254, 11.711], [9.341, 1.69, 11.995], [0.571, 7.324, 5.756], [4.574, 1.642, 6.574], [4.758, 7.742, 8.594], [4.486, 2.575, 12.226], [9.632, 1.152, 10.486], [8.046, 1.011, 12.695], [7.428, 2.31, 15.859], [0.358, 5.767, 6.195], [0.551, 3.268, 10.215], [0.864, 8.28, 10.614], [5.62, 6.753, 7.657], [9.351, 6.058, 8.721], [2.023, 5.743, 10.424], [8.981, 4.838, 9.699], [4.083, 9.208, 6.18], [4.602, 5.283, 10.166], [3.212, 6.893, 13.631], [9.804, 0.37, 7.414], [9.494, 7.459, 9.436], [4.896, 7.964, 5.455], [0.142, 5.61, 7.816], [4.504, 1.344, 8.178], [0.157, 1.617, 12.858], [3.891, 4.08, 12.295], [0.369, 1.413, 8.118], [4.37, 0.25, 5.756], [4.873, 5.306, 11.794], [9.456, 5.36, 5.46], [4.285, 6.694, 12.438], [3.315, 7.041, 8.761], [1.123, 6.757, 11.286], [7.612, 9.948, 13.166], [8.207, 6.273, 7.607], [3.06, 4.377, 6.514], [7.349, 2.369, 7.203], [10.022, 2.698, 18.983], [9.781, 5.232, 24.489], [6.284, 8.039, 24.544], [8.054, 7.813, 20.395], [1.034, 9.19, 24.113], [9.783, 10.482, 24.49], [8.031, 3.94, 24.118], [4.74, 3.36, 19.812], [1.033, 7.72, 22.722], [1.031, 5.196, 22.53], [2.781, 5.233, 24.484], [0.729, 6.317, 18.641], [10.353, 8.345, 16.65], [2.783, 1.357, 23.014], [3.086, 5.546, 14.512], [8.034, 9.189, 24.117], [6.279, 2.79, 24.545], [6.282, 1.353, 23.019], [1.032, 3.94, 24.112], [8.03, 2.469, 22.731], [9.434, 0.772, 17.929], [2.783, 6.607, 23.014], [7.923, 0.436, 19.662], [4.541, 10.446, 22.532], [6.582, 6.544, 20.909], [2.783, 8.043, 24.54], [4.538, 5.197, 22.533], [4.533, 3.94, 24.115], [6.655, 9.326, 20.082], [1.437, 3.607, 19.627], [0.789, 0.003, 20.422], [8.033, 7.72, 22.728], [10.031, 4.062, 17.294], [1.205, 1.199, 18.737], [8.031, 5.193, 22.534], [3.401, 4.951, 16.344], [9.696, 6.6, 17.343], [0.641, 10.155, 17.302], [4.535, 7.721, 22.726], [9.78, 1.354, 23.017], [4.045, 8.724, 19.175], [2.286, 10.303, 16.246], [2.462, 6.463, 20.761], [7.919, 2.476, 19.083], [8.032, 10.444, 22.535], [3.119, 2.451, 19.27], [6.282, 5.23, 24.491], [9.862, 1.437, 20.715], [4.379, 0.87, 18.677], [3.421, 8.124, 14.644], [1.031, 10.446, 22.53], [8.18, 0.578, 16.183], [9.786, 8.042, 24.54], [4.817, 10.294, 20.305], [4.536, 9.19, 24.115], [1.03, 2.469, 22.723], [0.634, 5.304, 20.444], [2.789, 0.918, 20.832], [6.304, 1.2, 20.822], [9.76, 6.74, 20.979], [6.284, 6.604, 23.018], [4.533, 2.471, 22.725], [9.782, 6.605, 23.016], [6.283, 10.48, 24.493], [2.784, 10.483, 24.483], [9.461, 4.243, 20.114], [2.78, 2.793, 24.538], [6.955, 0.236, 17.741], [2.513, 7.453, 19.093], [3.205, 6.628, 17.374], [9.783, 2.792, 24.542], [1.314, 9.09, 19.031], [1.605, 3.8, 15.897], [5.917, 2.574, 17.667], [3.599, 3.224, 17.372], [10.195, 0.279, 15.492], [5.518, 4.866, 16.012], [8.933, 9.032, 13.054], [7.19, 10.034, 14.746], [5.911, 7.199, 16.89], [9.918, 3.376, 14.829], [6.892, 4.243, 20.54], [1.536, 1.63, 14.504], [0.113, 4.242, 15.847], [7.32, 3.741, 13.894], [0.056, 5.757, 15.576], [7.899, 5.767, 16.248], [6.499, 5.794, 16.899], [8.35, 7.207, 18.579], [1.749, 7.109, 12.775], [0.338, 8.712, 14.124], [6.511, 5.034, 18.232], [9.383, 9.52, 20.179], [4.374, 8.918, 16.606]]}, "structure_after_r2SCAN": {"cell_angstrom": [10.5, 10.5, 30.0], "elements": "Si Si Si O O O O O Si O O O O O O O O O Si O Si O O O Si O O O O O Si O Si O O Si Si O Si Si Si O O O Si O O O Si O O Si O Si Si O O O O O O O O Si O O O Si Si O Si Si Hf O O Hf Hf O Hf O O O O O O Hf O Hf O Hf Hf O O Hf Hf O O O O Hf O O Hf O O O O Hf Hf Hf O Hf O O O O O Hf O O O O O Hf O Hf Hf O Hf O O O Hf O Hf O O O O O Hf O O O O Pr O O O O O O O Pr Pr P Pr O O P O O Pr O O Pr", "tags": "1010001100100101101101001010101101011000111101100110110100011001010110001221222122211212222212121222111211211122111121211121212211112222212111211111111111111111111111", "positions_angstrom": [[5.369, 9.53, 10.825], [5.356, 6.507, 6.074], [5.558, 1.577, 9.39], [4.18, 5.397, 5.913], [1.628, 4.806, 5.842], [1.114, 8.47, 8.008], [4.925, 2.333, 10.658], [5.515, 2.438, 13.35], [8.049, 5.33, 6.286], [6.78, 2.412, 8.739], [3.12, 1.682, 12.435], [6.089, 2.103, 6.222], [2.906, 4.525, 8.138], [3.817, 9.96, 11.096], [0.042, 10.028, 6.21], [8.895, 3.347, 11.826], [6.338, 5.184, 12.218], [6.75, 5.894, 5.481], [3.2, 5.559, 9.342], [6.191, 9.429, 12.2], [1.043, 8.726, 6.416], [5.431, 8.136, 10.002], [2.514, 9.02, 5.857], [9.442, 9.755, 8.542], [0.44, 1.711, 9.745], [4.476, 9.098, 7.76], [6.092, 0.147, 9.904], [7.927, 3.803, 6.795], [1.795, 10.129, 12.87], [8.487, 1.21, 6.991], [9.869, 4.292, 10.878], [1.669, 0.825, 10.354], [0.017, 8.71, 9.166], [10.394, 5.668, 11.629], [3.513, 2.834, 6.201], [2.558, 0.319, 11.644], [9.204, 1.686, 11.908], [0.571, 7.324, 5.756], [4.574, 1.642, 6.574], [4.758, 7.742, 8.594], [4.455, 2.643, 12.188], [9.508, 1.211, 10.378], [7.897, 0.998, 12.576], [7.332, 2.373, 15.664], [0.358, 5.767, 6.195], [0.507, 3.288, 10.225], [0.838, 8.309, 10.606], [5.62, 6.753, 7.657], [9.351, 6.058, 8.721], [1.994, 5.755, 10.399], [8.946, 4.848, 9.689], [4.083, 9.208, 6.18], [4.604, 5.288, 10.096], [3.188, 7.026, 13.504], [9.804, 0.37, 7.414], [9.5, 7.454, 9.434], [4.896, 7.964, 5.455], [0.142, 5.61, 7.816], [4.504, 1.344, 8.178], [0.029, 1.522, 12.727], [3.878, 4.153, 12.223], [0.369, 1.413, 8.118], [4.37, 0.25, 5.756], [4.852, 5.384, 11.719], [9.456, 5.36, 5.46], [4.223, 6.789, 12.286], [3.315, 7.041, 8.761], [1.087, 6.769, 11.248], [7.478, 9.935, 13.038], [8.207, 6.273, 7.607], [3.06, 4.377, 6.514], [7.349, 2.369, 7.203], [9.695, 2.773, 18.599], [9.413, 5.334, 24.07], [5.916, 8.14, 24.125], [7.718, 7.859, 19.954], [0.666, 9.292, 23.694], [9.415, 10.584, 24.071], [7.663, 4.041, 23.699], [4.418, 3.46, 19.327], [0.665, 7.822, 22.304], [0.663, 5.297, 22.112], [2.413, 5.334, 24.065], [0.423, 6.438, 18.282], [10.203, 8.395, 16.263], [2.415, 1.458, 22.595], [2.981, 5.637, 14.288], [7.666, 9.291, 23.698], [5.911, 2.891, 24.126], [5.914, 1.455, 22.6], [0.664, 4.042, 23.693], [7.662, 2.57, 22.312], [9.124, 0.687, 17.716], [2.415, 6.708, 22.595], [7.623, 0.486, 19.379], [4.173, 10.547, 22.113], [6.245, 6.615, 20.476], [2.415, 8.144, 24.121], [4.17, 5.298, 22.114], [4.165, 4.041, 23.696], [6.33, 9.401, 19.715], [1.138, 3.699, 19.213], [0.432, 0.07, 20.039], [7.665, 7.821, 22.309], [9.803, 4.186, 16.924], [0.885, 1.306, 18.338], [7.664, 5.294, 22.115], [3.216, 4.915, 16.048], [9.45, 6.686, 16.944], [0.467, 10.208, 16.974], [4.167, 7.822, 22.307], [9.412, 1.455, 22.598], [3.789, 8.785, 18.756], [2.13, 10.389, 15.977], [2.14, 6.567, 20.395], [7.608, 2.504, 18.727], [7.664, 10.545, 22.116], [2.804, 2.505, 18.826], [5.914, 5.332, 24.072], [9.518, 1.522, 20.34], [4.092, 0.905, 18.291], [3.47, 8.22, 14.521], [0.663, 10.547, 22.111], [7.996, 0.622, 15.946], [9.418, 8.143, 24.121], [4.481, 10.368, 19.938], [4.168, 9.292, 23.696], [0.662, 2.57, 22.304], [0.313, 5.383, 20.036], [2.457, 1.002, 20.418], [5.936, 1.294, 20.432], [9.395, 6.786, 20.56], [5.916, 6.705, 22.599], [4.165, 2.572, 22.306], [9.414, 6.706, 22.597], [5.915, 10.582, 24.074], [2.416, 10.584, 24.064], [9.143, 4.307, 19.72], [2.412, 2.894, 24.119], [6.582, 0.25, 17.358], [2.257, 7.496, 18.711], [2.967, 6.445, 17.189], [9.415, 2.893, 24.123], [1.042, 9.155, 18.714], [1.375, 3.89, 15.533], [5.647, 2.571, 17.315], [3.311, 3.062, 16.884], [10.035, 0.398, 15.264], [5.336, 4.789, 15.738], [8.783, 9.023, 12.864], [7.023, 9.982, 14.609], [5.671, 7.151, 16.596], [9.693, 3.488, 14.481], [6.575, 4.292, 20.149], [1.465, 1.653, 14.364], [-0.101, 4.356, 15.478], [7.279, 3.874, 13.798], [-0.158, 5.864, 15.183], [7.659, 5.784, 15.812], [6.3, 5.779, 16.559], [8.081, 7.396, 18.1], [1.698, 7.214, 12.71], [0.22, 8.787, 13.882], [6.432, 5.015, 17.882], [9.061, 9.565, 19.923], [4.486, 9.157, 16.406]]}, "notes_on_the_results": {"known_limit": "Where our DFT code holds a lanthanide's 4f shell in the core, it uses pslibrary's PAW files with an added f projector. That projector was set by agreement with VASP, so a repeat in VASP isn't wholly independent. "}, "run_times": ["melt and quench of 2 cells with the learned potential PET-MAD, 64 runs (166 atoms): 2,110 to 5,185 s each on 4 vCPUs (AMD EPYC, Intel Xeon).", "r²SCAN relaxation in our DFT code, 127 runs (166 atoms): 153 to 1,042 s each on 16 vCPUs (AMD EPYC, Intel Xeon).", "HSE06 single point in our DFT code, 4 runs (166 atoms): 473 to 722 s each on 16 vCPUs (AMD EPYC)."]}